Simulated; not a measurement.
{"formula": "Cu3Se2", "space_group": "P-42_1m", "property": "magnetic ground state among collinear orders", "method": {"name": "r²SCAN", "program": "dft", "known_error": "On metals with no moment on V to Ni or in an f shell in our tests, it told rightly whether a magnet has a net moment or is an antiferromagnet in 4 of 7, gave moments to 7 of 18 that have no magnetic order, and made weak magnets' moments several times too large. Its competing phases and elements may have used one too. Put on one zero, their energies agreed within 0.13 meV per atom in nine of ten, but about one magnetic run in fifty ended in another state."}, "notes": ["The moments are spins alone, and a site's is that within a sphere whose radius is about 0.4 of its atom's shortest bond.", "A label such as Cu1 counts that element's sites, in the structure's order."], "caution": "Some of these results are doubtful; see the notes after them.", "values": {"magnetic_order": "ferromagnetic", "kind_of_order_is_decided_in_this_method": false, "net_moment_μB_per_formula_unit": 0.55, "magnetisation_T": 0.073, "site_moments_μB": {"Cu1": 0.12, "Cu2": 0.1, "Se": 0.08}, "spin_polarisation_at_fermi_level_percent": -25, "list_of_orders": [{"order": "parallel spins", "energy_meV_per_magnetic_atom": 0}, {"order": "no moments", "energy_meV_per_magnetic_atom": 0.7}]}, "structure": {"cell": {"a": 6.336, "c": 4.32}, "sites": [["Cu", "2a", 0, 0, 0], ["Cu", "4e", 0.145, 0.645, 0.2396], ["Se", "4e", 0.2697, 0.7697, 0.7356]], "relaxed_in": "r²SCAN", "starting_structure": "a measured one from the Crystallography Open Database"}, "ground_state": {"method": "r²SCAN", "program": "dft", "energy_above_hull_meV_per_atom": 0}, "notes_on_the_results": {"notes": ["By their coarse meshes of k-points, the list's energies can be several meV off.", "The polarisation is averaged over about 0.1 eV, and is negative since it favours the minority spin.", "The magnetic order is undecided, since the lowest states are too close to rank with confidence. One of them has no moments, and the values are for another. DFT often gives a metal weak moments that the real one lacks, so this one's may not be real.", "This is the lowest state found from seven collinear starts. The list's distances and energies, per Cu, are from rougher runs with fewer k-points, on the structure relaxed from parallel spins. With the two compared states relaxed and with the full k-points, the best other state lies 1.7 meV per Cu higher."]}}